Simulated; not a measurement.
{"formula": "MnScInS3", "space_group": "Cmcm", "property": "altermagnetism and spin splitting", "method": {"name": "r²SCAN", "program": "dft", "known_error": "Its classing of a given order agreed with a second analysis for all 137 antiferromagnets in our tests, so it is as sure as the calculated order and structure."}, "notes": ["The remaining notes are on the crystal's structure and ground state.", "r²SCAN can choose the wrong magnetic order, or give one to a crystal that really has none."], "caution": "The crystal's structure or ground state is in some doubt; see the notes after the results.", "values": {"is_altermagnet": false, "largest_spin_moment_within_a_sphere_μB": 3.96}, "structure": {"cell": {"a": 3.764, "b": 13.744, "c": 10.255}, "sites": [["Mn", "4c", 0, 0.4275, 0.25], ["Sc", "4a", 0, 0, 0], ["In", "4c", 0, 0.7163, 0.25], ["S", "4c", 0, 0.0414, 0.25], ["S", "8f", 0, 0.373, 0.0347]], "relaxed_in": "r²SCAN", "starting_structure": "a calculated one from the Alexandria database"}, "ground_state": {"method": "r²SCAN", "program": "dft", "energy_above_hull_meV_per_atom": 93, "magnetic_order": "antiferromagnetic"}, "notes_on_the_results": {"notes": ["In the calculated order, spins are opposed in all of the Mn–Mn pairs at 3.76 Å. The real crystal's pattern can be another.", "It isn't an altermagnet, since a translation takes one spin's atoms to the other's, which makes the two spins' bands the same at every k-point. None of the orders that were searched is one.", "The remaining notes are on the crystal's structure and ground state.", "Without a U, the gap in r²SCAN of a compound with moments on an open d shell can be several times too narrow."]}}